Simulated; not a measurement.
{"formula": "CdGeN2", "space_group": "I-42d", "property": "dielectric response", "method": {"name": "r²SCAN perturbation theory, at 0 K", "program": "dft", "known_error": "In our tests against measurements, in r²SCAN, electronic permittivities of main-group and closed-shell compounds were typically 4% too high (65 crystals), and static ones under 20 were 4% off (85, mostly measured at room temperature)."}, "notes": ["In our tests on crystals that have gaps under 1.5 eV and no Pb or Bi, the electronic permittivity was up to 40% off.", "The indices and the reflectance, at normal incidence, hold well below the gap and above the vibrations, and the polarisability is by Clausius and Mossotti's relation. A single permittivity is a mean over directions, and the single index and the reflectance follow from the mean electronic permittivity. The principal indices are listed lowest first, and the birefringence is their spread.", "Tensors have x along a and y in the plane of a and b, and a Born tensor is that of the atom at its site's listed position, with a row for each direction of the field.", "The listed frequencies are harmonic, at Γ and transverse, with each degenerate set given once. Stability away from Γ wasn't calculated.", "The static permittivity is for a cell that keeps its shape, so it leaves out any part from a piezoelectric strain.", "The remaining notes are on the crystal's structure and ground state.", "The gap in r²SCAN is typically 20 to 30% too narrow, by our tests."], "caution": "Some of these results are doubtful; see the notes after them.", "structure": {"cell": {"a": 4.92, "c": 8.624}, "sites": [["Cd", "4a", 0, 0, 0], ["Ge", "4b", 0, 0, 0.5], ["N", "8d", 0.3186, 0.25, 0.125]], "relaxed_in": "r²SCAN", "starting_structure": "a calculated one from the Materials Project"}, "values": {"static_permittivity": 11.7, "electronic_permittivity": 6.28, "ionic_permittivity": 5.42, "refractive_index": 2.51, "principal_refractive_indices": [2.493, 2.514, 2.514], "birefringence": 0.021, "reflectance_below_the_gap": 0.185, "electronic_polarisability_Å3_per_formula_unit": 7.95, "static_permittivity_tensor": [[11.3, 0, 0], [0, 11.3, 0], [0, 0, 12.5]], "electronic_permittivity_tensor": [[6.32, 0, 0], [0, 6.32, 0], [0, 0, 6.21]], "born_charges_e": [{"site": "Cd", "mean": 2.27, "tensor": [[2.37, -0.02, 0], [0.02, 2.37, 0], [0, 0, 2.06]]}, {"site": "Ge", "mean": 3.26, "tensor": [[3.21, -0.04, 0], [0.04, 3.21, 0], [0, 0, 3.37]]}, {"site": "N", "mean": -2.77, "tensor": [[-2.58, 0, 0], [0, -3.0, 0.64], [0, 0.53, -2.72]]}], "infrared_active_frequencies_cm-1": [120, 134, 188, 287, 400, 417, 553, 739, 741], "permittivity_that_each_adds": [0.0, 0.49, 0.55, 0.1, 0.58, 1.32, 1.71, 0.36, 0.3], "other_optical_frequencies_cm-1": [118, 331, 487, 571, 609, 785], "highest_polar_longitudinal_frequency_cm-1": 809}, "ground_state": {"method": "r²SCAN", "program": "dft", "energy_above_hull_meV_per_atom": 10, "magnetic_order": "none"}, "notes_on_the_results": {"notes": ["The k-mesh may be coarse for the vibrations. It wasn't refined further, since a small error in their forces would change the static permittivity by under 4%.", "The least direct gap is only 1.23 eV in r²SCAN, whose gaps are usually too narrow, so the electronic permittivity and the figures that grow with it may be too large. In our tests r²SCAN's ε∞ was 7% above measurement in GaAs, but 29% in Cu₂O, whose band edge has d states.", "Of the 5.42 that the ions add to the mean permittivity, 1.71 comes from the vibration at 553 cm⁻¹ (kinetic energy 81% N and 19% Ge), 1.32 from that at 417 cm⁻¹ (86% N and 12% Ge) and 0.58 from that at 400 cm⁻¹ (93% N). The lowest vibration that adds 0.1 or more is at 134 cm⁻¹ (46% Cd and 45% Ge), and adds 0.49. The polar vibrations' mean frequency, weighted by what each adds and taken over inverse squares, is 296 cm⁻¹.", "The lowest optical vibration's kinetic energy is 96% Cd, and the highest one's 100% N.", "The remaining notes are on the crystal's structure and ground state.", "The crystal lies 10 meV per atom above another structure of this formula, one from the Materials Project in space group Pna2_1."]}, "run_times": {"this_property": ["r²SCAN DFPT Γ-point phonons, permittivity and Born charges with their ground state (8 atoms, 200 k-points, 600-point k-mesh for the density and further k-points of its own for the field's response): 42 s on 16 vCPUs (AMD EPYC)."]}}